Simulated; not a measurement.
{"series": "hfac* + HI* → Hhfac* + I* (Hhfac is hexafluoroacetylacetone (enol), C5H2O2F6) (hfac is hexafluoroacetylacetonate, C5HO2F6), on the clean faces of conductors", "what_changes": "the face", "about": "These values are gathered from the members' own records, and the series may have further members that aren't given here. A pair of members is compared in the methods that have both. The methods disagree on it if two put it in opposite orders, each by more than any stated margin, and it's otherwise too close to tell if one is within that margin. Signs are counted likewise. A percentage is null where the mean size is within the margin. Agreement between methods doesn't show that they're right.", "quantities": [{"quantity": "the reaction's energy, in eV", "methods_and_checks": ["Plane-wave PAW DFT. rev-vdW-DF2 made the structures and vibrations, from starts that learned potentials proposed, and r²SCAN+rVV10, optB88-vdW and RPBE are single points on those structures. optB88-vdW is close kin to rev-vdW-DF2, so their agreement shows little, and RPBE has no dispersion, so it binds large fragments too weakly. A star marks what is adsorbed. Each fragment is alone in its cell on a clean face, where a film that grows is crowded and rough. Energies are electronic, with no zero-point energy unless they say so. Against 9 binding energies of H, O and small molecules on Ru, Rh and Ir, derived from measurements, the mean absolute error was 0.33 eV (29% of the mean size) in rev-vdW-DF2, 0.49 (43%) in r²SCAN+rVV10, 0.33 (29%) in optB88-vdW and 0.29 (25%) in RPBE. In rev-vdW-DF2, all of them were too strong. RPBE's error is mostly that of NH₃ and two alkanes, which it binds too weakly or not at all. In rev-vdW-DF2, 7 differences between them of over 0.2 eV (0.61 on average) were 25% off, and 100% had the right sign. So rev-vdW-DF2 missed our pass mark (0.2 eV and 25%, with differences under 50% off and 85% right in sign). Trends between faces are barely tested. No measured case had a halogen, a precursor or a large ligand, or was on Mo or a compound."], "members": [{"member": "Cu(111)", "rev-vdW-DF2": -1.49, "r²SCAN+rVV10": -1.39, "optB88-vdW": -1.44, "RPBE": -1.82}, {"member": "Ir(111)", "rev-vdW-DF2": -1.82, "r²SCAN+rVV10": -1.98, "optB88-vdW": -1.73, "RPBE": -1.71}, {"member": "Rh(111)", "rev-vdW-DF2": -1.96, "r²SCAN+rVV10": -2.13, "optB88-vdW": -1.87, "RPBE": -1.82}, {"member": "Ru(0001)", "rev-vdW-DF2": -1.94, "r²SCAN+rVV10": -2.09, "optB88-vdW": -1.89, "RPBE": -1.87}], "agreement": {"margin": 0.05, "all methods but RPBE": {"on_each_member's_sign": {"agree": 4, "disagree": 0}, "on_each_pair's_order": {"agree": 5, "disagree": 0, "too_close_to_tell": 1}}, "all methods": {"on_each_member's_sign": {"agree": 4, "disagree": 0}, "on_each_pair's_order": {"agree": 2, "disagree": 1, "too_close_to_tell": 3}}, "r²SCAN+rVV10 against rev-vdW-DF2": {"on_each_member's_sign": {"agree": 4, "disagree": 0}, "on_each_pair's_order": {"agree": 5, "disagree": 0, "too_close_to_tell": 1}, "mean_difference": -0.095, "mean_absolute_difference_as_percent_of_the_mean_size": 8.0, "mean_absolute_difference_in_changes_between_members_as_percent_of_their_mean_size": 53.6}, "optB88-vdW against rev-vdW-DF2": {"on_each_member's_sign": {"agree": 4, "disagree": 0}, "on_each_pair's_order": {"agree": 5, "disagree": 0, "too_close_to_tell": 1}, "mean_difference": 0.07, "mean_absolute_difference_as_percent_of_the_mean_size": 3.9, "mean_absolute_difference_in_changes_between_members_as_percent_of_their_mean_size": 10.5}, "RPBE against rev-vdW-DF2": {"on_each_member's_sign": {"agree": 4, "disagree": 0}, "on_each_pair's_order": {"agree": 2, "disagree": 1, "too_close_to_tell": 3}, "mean_difference": -0.0025, "mean_absolute_difference_as_percent_of_the_mean_size": 9.0, "mean_absolute_difference_in_changes_between_members_as_percent_of_their_mean_size": 94.8}}}, {"quantity": "the barrier, as the rise from the reactants to the highest of them, the top and the products, in eV", "methods_and_checks": ["Plane-wave PAW DFT. rev-vdW-DF2 made the structures and vibrations, from starts that learned potentials proposed, and r²SCAN+rVV10, optB88-vdW and RPBE are single points on those structures. optB88-vdW is close kin to rev-vdW-DF2, so their agreement shows little, and RPBE has no dispersion, so it binds large fragments too weakly. A star marks what is adsorbed. Each fragment is alone in its cell on a clean face, where a film that grows is crowded and rough. Energies are electronic, with no zero-point energy unless they say so. Against 15 barriers of small molecules on Ru, Rh, Ir and NiAl, derived from measurements (three are those of functionals that match molecular beams, one of them RPBE), the mean absolute error was 0.41 eV (46% of the mean size) in rev-vdW-DF2, 0.50 (55%) in r²SCAN+rVV10, 0.35 (39%) in optB88-vdW and 0.16 (18%) in RPBE. On average rev-vdW-DF2 put the 7 from the gas 0.56 eV (77%) too low, the 5 splittings on the surface 0.29 eV (31%) too low and the 3 recombinations 0.28 eV (22%) too high. In rev-vdW-DF2, 29 differences between them of over 0.2 eV (0.87 on average) were 58% off, and 86% had the right sign. So rev-vdW-DF2 missed our pass mark (0.2 eV and 25%, with differences under 50% off and 85% right in sign). RPBE met it. Trends between faces are barely tested. No measured case had a halogen, a precursor or a large ligand, or was on Mo or a silicide."], "members": [{"member": "Cu(111)", "note": "On the lowest proposed path DFT couldn't converge this step's saddle, so the barrier is only an estimate, which may be too high or too low. ", "r²SCAN+rVV10": 0.05, "RPBE": 0.49}, {"member": "Ir(111)", "rev-vdW-DF2": 0.01, "r²SCAN+rVV10": 0.11, "optB88-vdW": 0.0, "RPBE": 0.0}, {"member": "Rh(111)", "note": "The minimum just before the top, with the reactants side by side, lies 0.14 eV below them apart, so the barrier from there is that much higher.", "rev-vdW-DF2": 0.0, "r²SCAN+rVV10": 0.0, "optB88-vdW": 0.0, "RPBE": 0.07}, {"member": "Ru(0001)", "note": "The minimum just before the top, with the reactants side by side, lies 0.27 eV below them apart, so the barrier from there is that much higher.", "rev-vdW-DF2": 0.0, "r²SCAN+rVV10": 0.0, "optB88-vdW": 0.0, "RPBE": 0.0}]}]}